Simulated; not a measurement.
{"formula": "Rb3Tl3CaBr8", "space_group": "R-3m", "property": "Bader charges", "method": {"name": "r²SCAN+rVV10, with Bader's analysis of the density", "program": "our DFT code", "known_error": "In our tests on over 100 crystals, our DFT code's and VASP's mean charges of an element differed by 0.01 e in the median, and by about 0.3 e at most, in perchlorates, where our DFT code's match a calculation with all the electrons."}, "notes": ["A Bader charge is not an oxidation state: in a salt it's usually smaller, and in an alloy it also counts how the atoms share the space.", "Our own script averages the atoms' charges, and gives any maximum of the density on a bond between two like atoms of a non-metal or metalloid to those atoms.", "The values leave out spin–orbit coupling.", "The remaining notes are on the crystal's structure and ground state.", "Without spin–orbit coupling, the gap in r²SCAN+rVV10 of a halide of Tl or Pb is typically about 10% too narrow.", "With spin–orbit coupling a gap in r²SCAN+rVV10 is usually too narrow, so it needn't be nearer the real one than the gap without."], "values": {"mean_charges_e": {"Rb": 0.84, "Tl": 0.68, "Ca": 1.57, "Br": -0.77}, "mean_basin_volumes_Å3": {"Rb": 28.9, "Tl": 33.6, "Ca": 13.9, "Br": 42.5}}, "structure": {"cell": {"a": 9.351, "c": 23.571}, "sites": [["Rb", "9d", 0.5, 0, 0.5], ["Tl", "9e", 0.5, 0, 0], ["Ca", "3a", 0, 0, 0], ["Br", "6c", 0, 0, 0.2522], ["Br", "18h", 0.1471, 0.8529, 0.0712]], "relaxed_in": "r²SCAN+rVV10", "starting_structure": "a calculated one from the Alexandria database"}, "ground_state": {"method": "r²SCAN+rVV10", "program": "our DFT code", "energy_above_hull_meV_per_atom": 41, "magnetic_order": "none"}, "notes_on_the_results": {"notes": ["The basins leave out 9% of the cell, where the density is under 0.001 electrons per bohr³."]}, "run_times": {"this_property": ["Our DFT code, r²SCAN+rVV10 single point with Bader charges (15 atoms, 4×4×4 k-mesh): 54 s on 4 vCPUs (Intel Xeon)."]}}